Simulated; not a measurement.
{"material": "amorphous Si₇₃Ge₂₇ oxide", "nominal_atomic_percent": {"Ge": 9.0, "O": 66.67, "Si": 24.33}, "how_its_cells_were_made": "The learned potential PET-MAD-S 1.6 cooled 6 melts of about 100 atoms (starting temperature 4200 to 4500 K) at 93 to 99 K/ps, with its pressure corrected to DFT's, to 45% of their starting temperature, and then to 300 K in a few ps. VASP, in r²SCAN+rVV10 without spin, then relaxed each glass's atoms and volume at 0 K. Springs kept the hot anions from pairing. So fast a quench leaves more disorder than a real glass has, and the composition may really crystallise or unmix.", "cell": "Number 2 of 6. One cell's values scatter about the glass's.", "atoms_in_the_cell": {"Ge": 9, "O": 66, "Si": 24}, "structure": {"method": "A learned potential's quench, last relaxed in r²SCAN+rVV10 by our DFT code.", "cubic_cell_side_angstrom": 11.668, "positions_angstrom": {"Ge": [[9.54, 9.04, 11.62], [9.79, 5.15, 1.91], [5.43, 6.14, 1.09], [9.1, 2.61, 4.01], [4.79, 7.72, 3.71], [3.26, 10.5, 2.49], [7.81, 3.43, 6.95], [9.43, 5.92, 6.12], [1.14, 3.78, 1.09]], "O": [[2.16, 9.1, 11.16], [5.5, 10.1, 7.91], [2.6, 5.89, 9.28], [5.11, 2.21, 10.9], [4.66, 6.94, 11.4], [0.24, 1.84, 9.56], [6.15, 0.61, 3.29], [4.68, 6.34, 2.63], [6.51, 11.3, 10.13], [6.42, 8.12, 4.09], [3.85, 5.27, 6.99], [4.13, 9.03, 2.8], [8.87, 8.82, 4.15], [7.96, 2.85, 5.31], [3.59, 10.93, 0.84], [1.08, 2.19, 0.39], [7.04, 6.86, 1.15], [8.17, 2.34, 8.27], [8.58, 4.97, 7.36], [11.29, 4.6, 1.27], [4.99, 6.71, 8.76], [5.27, 10.68, 5.25], [11.26, 9.15, 11.54], [4.0, 10.51, 9.97], [5.45, 4.46, 0.65], [7.38, 9.52, 6.19], [0.72, 6.88, 10.79], [9.06, 4.05, 3.02], [3.61, 0.16, 3.54], [10.24, 4.54, 5.39], [10.55, 2.11, 4.87], [6.61, 0.51, 6.86], [6.04, 8.76, 10.08], [1.79, 3.6, 2.69], [1.02, 8.14, 4.3], [1.05, 3.45, 5.31], [4.73, 1.56, 5.47], [1.15, 7.84, 1.58], [1.58, 10.21, 2.72], [6.08, 3.27, 6.97], [4.61, 1.62, 8.26], [7.32, 3.47, 10.62], [7.43, 11.59, 0.98], [4.05, 7.29, 5.21], [6.72, 2.37, 1.35], [8.82, 5.15, 0.45], [0.59, 5.63, 3.99], [4.52, 4.1, 9.24], [9.12, 7.48, 10.99], [2.72, 2.32, 9.93], [9.8, 6.76, 2.65], [8.56, 1.21, 10.62], [8.06, 6.91, 5.72], [10.92, 9.2, 2.76], [1.74, 11.66, 10.75], [1.72, 6.51, 6.19], [11.13, 3.11, 7.43], [2.05, 4.77, 11.64], [3.07, 4.93, 4.55], [6.99, 6.26, 10.32], [10.81, 7.02, 5.93], [0.44, 4.53, 9.5], [8.86, 10.34, 10.74], [9.86, 3.41, 9.84], [8.75, 9.0, 1.51], [8.61, 1.34, 2.93]], "Si": [[4.97, 0.37, 4.38], [2.86, 10.55, 11.11], [0.79, 8.82, 2.84], [5.67, 7.19, 10.13], [1.46, 1.57, 10.6], [3.21, 6.01, 5.74], [7.81, 11.52, 11.06], [8.02, 6.44, 11.56], [6.23, 10.61, 6.56], [1.62, 4.37, 4.09], [9.54, 8.38, 2.77], [7.21, 1.05, 2.14], [5.51, 1.75, 6.9], [7.65, 8.36, 5.08], [1.44, 5.51, 10.32], [11.19, 3.27, 5.82], [6.17, 3.15, 0.05], [0.91, 8.21, 0.01], [4.26, 2.54, 9.56], [0.55, 6.83, 5.11], [8.46, 2.62, 9.85], [11.26, 3.23, 9.06], [5.51, 10.18, 9.52], [3.98, 5.46, 8.58]]}}, "density": {"method": "The volume that VASP's r²SCAN+rVV10 gave after the learned potential's quench.", "known_error": "It was 4% from the measured density (root mean square) in 45 oxide glasses and dense films.", "caution": "Some of these results are doubtful; see the notes after them.", "g_per_cm3": 2.49, "notes_on_the_results": {"caution": ["In this cell, 10% of the volume lies over 2.2 Å from any atom, where another cell of this glass has 3%. Such holes can put the density, the conductivity and the dielectric constants far under a dense film's."]}}, "thermal_conductivity": {"method": "Calculated by the harmonic theory of Allen and Feldman, in r²SCAN+rVV10 without spin, by our plane-wave PAW DFT code. That relaxed the cell's atoms again at its volume, to 0.003 eV/Å, and found its force constants by perturbation theory, at 500 eV and Γ. They were interpolated to 4×4×4 wavevectors, with the long-ranged forces of the Born charges. A mode's diffusivity sums its couplings to the others by the heat flux, and we gave that sum's delta function a Gaussian's standard deviation of 1.4 meV, which is four spacings of the lower half of the modes. The modes have Bose–Einstein statistics, and the structure is frozen at every temperature. Anharmonicity, the long free paths of sound waves, any electrons' heat and a film's interfaces are left out.", "known_error": "It usually reads low, and it failed its check on films. For about 55 bulk oxide glasses at room temperature, it gave a median 0.8 of the measured value, and 0.65 to 1.1 for eight in ten. About a quarter of those were measured as diffusivities, which we multiplied by our own heat capacities. For 19 oxide and nitride films the median was 0.8 too, but that range was 0.5 to 1.6, and it predicted the changes between one laboratory's films no better than assuming none. In–Zn and In–Ga–Zn oxides read 0.45 to 0.75, and no oxide of Hf or Zr could be checked. Other temperatures are nearly unchecked, and the cold values can be much lower still, as Si₃N₄'s was at 100 K.", "at_300_k_w_per_m_k": 0.786, "along_x_y_and_z_at_300_k_w_per_m_k": [0.773, 0.681, 0.903], "by_temperature_w_per_m_k": {"100 K": 0.438, "150 K": 0.583, "200 K": 0.675, "250 K": 0.739, "300 K": 0.786, "400 K": 0.85, "500 K": 0.89, "600 K": 0.916}}, "dielectric_response": {"method": "Perturbation theory in r²SCAN+rVV10 by our DFT code, on a shifted 2×2×2 mesh, with the ions' part from the harmonic modes at Γ. One soft mode can dominate that part in a cell.", "known_error": "These weren't themselves checked against measurements. In 356 oxide cells both constants were a median 2% above those of a method in VASP, whose static constant erred by about 25% against measured oxides. That one was 1.6 to 1.8 times too high for five of nine films with much La or Zr, and only 0.4 to 0.6 of the four highest measured constants, those of Nb₂O₅, SrTa₂O₆, LaLuO₃ and a bismuth borate.", "electronic_dielectric_constant": 2.18, "static_dielectric_constant": 3.96, "mean_born_charges_e": {"Ge": 3.15, "O": -1.6, "Si": 3.22}}, "run_times": ["r²SCAN+rVV10 relaxation, perturbation theory with a field and Allen–Feldman sums in our DFT code (99 atoms): 828 s on 16 vCPUs (AMD EPYC)."]}